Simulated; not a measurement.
{"formula": "Y4CoB14", "space_group": "P4/mnc", "property": "optical response and colour of a metal", "method": {"name": "r²SCAN", "program": "dft", "known_error": "In our tests on 21 metals, its reflectance near 633 nm missed the measured one by 4 percentage points in the median, but by 19 to 28 in copper, TiN and AuAl₂, and in an earlier test by 38 in VN."}, "notes": ["The spectrum is that of independent particles, without local fields or spin–orbit coupling. The free electrons' damping isn't calculated, but taken as 0.1 eV. The transitions between bands are smeared by 0.1 eV, and their lifetimes, which would smooth peaks and dips, are left out.", "A reflectance is a flat surface's at normal incidence, and the colour is that of its mirror reflection in daylight. They and ε are means over polarisations. The film is free-standing and has that mean ε, and the sunlight is AM1.5G. The sphere is far smaller than the wavelength, and a value for a range is a mean over photon energy.", "The lowest plasmon is taken as the first energy at which ε₁ rises through zero with an ε₂ under 2, or under 5 if that zero is sharp. The strongest peak of energy loss can lie far higher. Over 8 eV ε₁ often grazes zero, so the plasmon can be many eV wide, and another zero could have counted. Its energy hasn't been tested against measurement."], "structure": {"cell": {"a": 7.218, "c": 7.497}, "sites": [["Y", "8h", 0.1929, 0.3295, 0], ["Co", "2a", 0, 0, 0], ["B", "4e", 0, 0, 0.3882], ["B", "8g", 0.0885, 0.5885, 0.25], ["B", "16i", 0.0386, 0.8265, 0.2301]], "relaxed_in": "r²SCAN", "starting_structure": "a guess, made by putting other elements into another crystal's structure, and relaxing or resizing it with learned potentials"}, "values": {"unscreened_plasma_energy_of_free_electrons_eV": 2.73, "least_unscreened_plasma_energy_over_polarisations_eV": 2.59, "polarisation_of_plasmon_and_onset": "along c", "lowest_plasmon_eV": 18.95, "interband_onset_eV": null, "reflectance_percent": {"450 nm": 36, "550 nm": 44, "633 nm": 44, "650 nm": 45}, "permittivity_at_633_nm": {"ε1": 1.5, "ε2": 13}, "interband_ε2": {"0.5 eV": 48, "0.75 eV": 39, "1 eV": 22, "1.25 eV": 22, "1.5 eV": 21, "2 eV": 13, "3 eV": 8.5, "5 eV": 7.7}, "colour_CIELAB": {"L*": 71, "a*": -1, "b*": 8, "C*": 8}, "sunlight_absorbed_by_an_opaque_piece_percent": 52, "daylight_through_a_10_nm_film_percent": 38, "width_of_hyperbolic_range_eV": 0.0, "absorption_of_a_small_sphere_in_water_um2_per_um3": {"400 to 700 nm": 18, "700 to 1350 nm": 7.0}, "mean_interband_ε2_from_800_to_2500_nm": 29}, "ground_state": {"method": "r²SCAN", "program": "dft", "energy_above_hull_meV_per_atom": 0, "magnetic_order": "none"}, "notes_on_the_results": {"notes": ["The free electrons' plasma energy is 2.73 eV (2.6 across c and 3.0 along c). The plasmon is given for light polarised along c, where the crystal conducts best. That polarisation's ε₁ first rises through zero at 1.02 eV, but with an ε₂ of 26 that is too damped to count as a plasmon. The lowest zero that is sharp, or has little loss, is the plasmon at 18.95 eV.", "For light polarised along c, the ε₂ of the transitions between bands is already over 1 at 0.3 eV, the lowest energy that is looked at, so no onset is given. A clear window, in which it stays under 1 just above the plasmon, is looked for only where the plasmon lies under 5 eV.", "At 633 nm, by axis, ε is 3.7 + 11i across c and −2.8 + 16i along c. Depending on the polarisation, it reflects 40% across c and 54% along c, a contrast of 14 points.", "The absorption of a small sphere of it in water has no strong, clear peak between 0.5 and 5 eV, but rises to 37 μm² per μm³ by 5 eV. The sphere's plasmon needs ε₁ near −3.5 and a small ε₂.", "From 1.42 eV to 2.82 eV, ε₁ is negative for one polarisation and positive for another, and that is the widest of several such stretches. But to count as hyperbolic it has to be larger in size than ε₂ in both, and no such range is 0.05 eV wide. Within that stretch it comes nearest at 2.35 eV, where ε is 3.8 + 9.3i across c and −4.1 + 9.9i along c."]}, "run_times": {"this_property": ["r²SCAN single point with independent-particle optics (38 atoms, 150 k-points, 75-point k-mesh for the optics, 285 bands, k·p interpolation between the k-points): 44 s on 16 vCPUs (AMD EPYC)."]}}